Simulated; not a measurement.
{"formula": "MnInAlS4", "space_group": "I-4", "property": "Bader charges", "method": {"name": "r²SCAN, with Bader's analysis of the density", "program": "our DFT code", "known_error": "In our tests on over 100 crystals, our DFT code's and VASP's mean charges of an element differed by 0.01 e in the median, and by about 0.3 e at most, in perchlorates, where our DFT code's match a calculation with all the electrons."}, "notes": ["A Bader charge is not an oxidation state: in a salt it's usually smaller, and in an alloy it also counts how the atoms share the space.", "Our own script averages the atoms' charges, and gives any maximum of the density on a bond between two like atoms of a non-metal or metalloid to those atoms.", "The remaining notes are on the crystal's structure and ground state.", "r²SCAN can choose the wrong magnetic order, or give one to a crystal that really has none."], "caution": "The crystal's structure or ground state is in some doubt; see the notes after the results.", "values": {"mean_charges_e": {"Mn": 1.23, "In": 1.35, "Al": 2.34, "S": -1.23}, "mean_basin_volumes_Å3": {"Mn": 14.2, "In": 18.6, "Al": 5.3, "S": 31.1}}, "structure": {"cell": {"a": 5.441, "c": 10.973}, "sites": [["Mn", "2a", 0, 0, 0], ["In", "2c", 0, 0.5, 0.25], ["Al", "2b", 0, 0, 0.5], ["S", "8g", 0.223, 0.2518, 0.6218]], "relaxed_in": "r²SCAN", "starting_structure": "a calculated one, made by putting other elements into a structure from the Materials Project or the Crystallography Open Database and relaxing it with the learned potential PET-OMat"}, "ground_state": {"method": "r²SCAN", "program": "our DFT code", "energy_above_hull_meV_per_atom": 24, "magnetic_order": "antiferromagnetic"}, "notes_on_the_results": {"notes": ["The remaining notes are on the crystal's structure and ground state.", "Without a U, the gap in r²SCAN of a compound with moments on an open d shell can be several times too narrow."]}, "run_times": {"this_property": ["Our DFT code, r²SCAN single point with Bader charges (14 atoms, 128 k-points, spin-polarised): 41 s on 16 vCPUs (AMD EPYC)."]}}